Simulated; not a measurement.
{"property": "XPS core-level shifts at a defect", "host": "tetragonal SrTiO₃", "formula": "SrTiO3", "space_group": "I4/mcm", "defect": "Zr on a site of Ti", "symbol": "Zr_Ti(0)", "charge": 0, "series": ["Core-level shifts of the host's atoms around a guest on a site of Ti in tetragonal SrTiO₃"], "method": "Every value is calculated by DFT, and not measured, in the plane-wave PAW program VASP 6.6.1. The cell has 130 sites, on a lattice from r²SCAN in our DFT code, with one mean-value k-point, a cutoff of 410 eV and the PAW files O, Sr_sv, Ti_sv and Zr_sv. The start is the lowest state of this charge in an earlier search of many sites, shapes and spins, in r²SCAN and HSE06. Its relaxation is in the meta-GGA r²SCAN, as a closed shell. That state's bonds, charges and core levels are used to choose at most three atoms, within 5.5 Å of the defect. On that structure, r²SCAN, the screened hybrid HSE06 and the GGA PBEsol give each one's binding energy as the difference of two total energies (ΔSCF), without and with a whole core hole. Its electron leaves the cell, the valence electrons relax, and the atoms and the other core electrons are held. The hole has no spin, and there is no spin–orbit coupling. Such an energy holds a constant of the PAW file, so only its shift is given, from a reference in the same supercell. Our own code aligns each cell with the perfect one by its far atoms' core levels, and takes out the potential of a charged defect's images, as Kumagai and Oba's point charges (Phys. Rev. B 89, 195205) in the crystal's calculated static permittivity. Bader charges are from critic2, with the smooth valence density summed in the whole density's basins, so they can differ from all-electron ones. The warm-ups start from neutral atoms' density, which in a charged cell draws a harmless warning from VASP's mixer (BRMIX).", "definitions": "A positive shift is to a higher binding energy. It's that between two peaks of one sample, with one Fermi level, in the limit of few defects. A defect that moves the Fermi level also moves all the peaks together, which isn't counted. A charged defect's own potential is counted, with no screening by free carriers or by a nearby defect of the other sign. The initial-state part is from the Kohn–Sham core level in the ground state, and the screening part is the rest, which is negative where the electrons screen the hole better than at the reference. The final state is the one that an SCF with a closed shell reached, and there are no satellites, widths or intensities. Few atoms lie beside a dilute defect, so a shift doesn't show that its peak could be seen. A small v is a vacancy.", "lab_check": "This method missed its lab check, whose mark was a mean miss of 25%. On 36 shifts of a host's atom with one or two known bonds changed, r²SCAN's mean miss was 0.63 eV, or 56% of the measured shifts' mean size (59% in HSE06 and 52% in PBEsol). Of the 34 that were measured at 0.3 eV or more, it gave 33 the right sign and 1 almost no shift, but it gave the smaller shift of Si–H in silicon the wrong sign. All are lines of O, C, Si, Ge or As, so no metal's line was checked, and none was measured at a lone defect in a bulk crystal. They are of the same bond at a surface, at an interface or in a film, where its strain, screening and charge differ. Our shift was too large in 13 of the 14 where our defect was charged (mostly O–H), and too small in 15 of the 22 where it was neutral. On 6 shifts between two forms of a guest, mostly in heavily doped or implanted samples, r²SCAN's mean miss was 2.55 eV (89%), with every sign right. Most of that miss is from two shifts in SiO₂ between forms of opposite charge, which it made about 2.5 times too large.", "known_error": "In our tests in r²SCAN, a cell about twice as large moved 35 shifts at 16 charged defects by a mean 0.02 eV (1.5% of their mean size) and at most 0.08, and 12 shifts at 6 neutral ones by a mean 0.04 eV (6%) and at most 0.15, at a deep defect in silicon. A cutoff of 600 eV with harder PAW files for the light elements moved 20 shifts by a mean 0.01 eV (0.7%). Like atoms' core levels in the perfect cells differ by up to 0.04 eV, and mostly by under 0.01, so a shift of under 0.1 eV means little. Searching 47 defects again, with three times the random moves, found a state that was over 0.1 eV lower at 5 of their 154 stable charges (3%), all in oxides.", "notes": ["Zr's own line isn't given, as this defect is the reference for Zr's other forms in this crystal."], "lines": [{"line": "O 1s", "atom": "O2", "which": "the O whose bonds the defect changes most, or one of several such, which is on or near a site of its own, 2.0 Å from the nearest part of the defect", "neighbours_in_r²SCAN": "1 Ti at 1.93 Å, 1 Zr at 2.04 Å and 4 Sr at 2.64 to 2.97 Å", "Bader_charge_in_r²SCAN_e": -1.34, "against": "the line of O on the same kind of site in the perfect crystal", "shift_eV": {"r²SCAN": 0.12, "HSE06": 0.1, "PBEsol": 0.11}, "shift_from_the_mean_line_of_all_its_sites_eV": {"r²SCAN": 0.13, "HSE06": 0.11, "PBEsol": 0.12}, "agreement_between_methods": "The three methods don't settle the sign, as at least one is within 0.1 eV of zero. They span 0.02 eV, or 18% of their mean size.", "parts_in_r²SCAN_eV": {"initial_state": -0.04, "screening": 0.16}, "alignment_and_images_included_in_r²SCAN_eV": 0.07, "reference_sites_in_r²SCAN": [{"share": 0.67, "neighbours": "2 Ti at 1.96 Å and 4 Sr at 2.67 to 2.85 Å", "Bader_charge_e": -1.31, "shift_from_the_mean_eV": 0.0}, {"is_this_atom's": true, "share": 0.33, "neighbours": "2 Ti at 1.96 Å and 4 Sr at 2.76 Å", "Bader_charge_e": -1.31, "shift_from_the_mean_eV": 0.01}]}, {"line": "Sr 3d", "atom": "Sr10", "which": "the Sr whose bonds the defect changes most, or one of several such, which is on or near a site of its own, 3.4 Å from the nearest part of the defect", "neighbours_in_r²SCAN": "12 O at 2.63 to 2.92 Å", "Bader_charge_in_r²SCAN_e": 1.62, "against": "the line of Sr in the perfect crystal", "shift_eV": {"r²SCAN": 0.06, "HSE06": 0.07, "PBEsol": 0.06}, "agreement_between_methods": "The three methods agree that it's within 0.1 eV of zero. They span 0.01 eV.", "parts_in_r²SCAN_eV": {"initial_state": 0.07, "screening": -0.01}, "alignment_and_images_included_in_r²SCAN_eV": 0.07, "reference_sites_in_r²SCAN": [{"neighbours": "12 O at 2.67 to 2.85 Å", "Bader_charge_e": 1.63}]}], "structure_in_r²SCAN": {"shape": "One Zr lies on a 6-fold site of Ti, with 6 O at 2.04 to 2.05 Å.", "largest_force_eV_per_Å": 0.02, "triplet_above_the_closed_shell_at_this_structure_and_k_point_eV": 2.64, "nearest_and_most_shifted_atoms": {"columns": "atom, x, y and z (Å from the defect's middle), Bader charge (e), and initial-state shift (eV; O 1s, Sr 3d and Ti 2p) from its own site in the perfect crystal, or for one of the defect's own atoms from its reference", "rows": ["Zr1 0.000 0.000 0.000 +2.59 –", "O2 0.006 0.164 -2.035 -1.34 -0.04", "O3 1.557 1.316 0.143 -1.34 -0.03", "O4 1.297 -1.578 -0.091 -1.34 -0.03", "O5 -1.315 1.568 0.118 -1.34 -0.03", "O6 -1.583 -1.300 -0.109 -1.34 -0.02", "O7 -0.029 -0.176 2.046 -1.34 -0.03", "Sr8 -2.793 0.000 1.980 +1.62 +0.05", "Sr9 0.014 -2.809 1.982 +1.62 +0.04", "Sr10 2.803 0.005 -1.991 +1.62 +0.07", "Sr11 -2.795 0.011 -2.009 +1.62 +0.03", "Sr12 0.001 2.806 -1.996 +1.62 +0.06", "Sr13 0.013 2.812 1.989 +1.62 +0.04", "Sr14 2.812 -0.006 1.993 +1.62 +0.03", "Sr15 0.003 -2.808 -2.002 +1.62 +0.05", "Ti16 -2.778 -2.782 -0.019 +2.30 -0.03", "Ti17 0.012 0.003 -3.954 +2.30 -0.05", "O18 4.036 -1.287 -0.058 -1.31 +0.04"]}, "primitive_cell_Å": ["-5.5178 0.0000 0.0000", "0.0000 -5.5178 0.0000", "2.7589 2.7589 3.9129"], "supercell_matrix": [[-2, 1, 0], [-1, -1, 1], [2, 1, 3]], "nearest_image_Å": 12.3}, "run_times": ["r²SCAN relaxation in VASP, with core levels and a triplet's single point (130 atoms): 1,773 s on 16 vCPUs (AMD EPYC).", "r²SCAN relaxation of the perfect cell in VASP, with core levels and Bader charges (130 atoms): 259 s on 16 vCPUs (AMD EPYC).", "r²SCAN single point in VASP, and its Bader charges in critic2, 2 runs (130 atoms): 236 to 336 s each on 16 vCPUs (AMD EPYC).", "r²SCAN single points without a core hole and with each, in VASP, from a semilocal warm-up, 3 runs (130 atoms): 279 to 737 s each on 16 vCPUs (AMD EPYC).", "HSE06 single point without a core hole, in VASP, from a semilocal warm-up, 2 runs (130 atoms): 1,057 to 1,361 s each on 16 vCPUs (AMD EPYC).", "HSE06 single point with a core hole, in VASP, from a semilocal warm-up, 5 runs (130 atoms): 908 to 1,441 s each on 16 vCPUs (AMD EPYC, Intel Xeon).", "PBEsol single points without a core hole and with each, in VASP, from a semilocal warm-up, 3 runs (130 atoms): 173 to 698 s each on 16 vCPUs (AMD EPYC).", "PBEsol single point without a core hole, in VASP, from a semilocal warm-up (130 atoms): 203 s on 16 vCPUs (AMD EPYC)."]}